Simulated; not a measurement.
{"material": "amorphous Ge₁₈Te₆₆Se₁₆", "nominal_atomic_percent": {"Ge": 18.0, "Se": 16.0, "Te": 66.0}, "how_its_cells_were_made": "A learned potential (a NEP) cooled 6 melts of about 100 atoms (starting temperature 1200 K) at 0.7 K/ps, under 0.3 GPa, and another, PET-MAD, annealed them. VASP, in r²SCAN+rVV10 without spin, then relaxed each glass's atoms and volume at 0 K. The melts were cooled under a load, which was chosen to bring six trial glasses near their measured densities. So fast a quench leaves more disorder than a real glass has, and the composition may really crystallise or unmix.", "cell": "Number 1 of 6. One cell's values scatter about the glass's.", "atoms_in_the_cell": {"Ge": 18, "Se": 16, "Te": 66}, "structure": {"method": "A learned potential's quench, last relaxed in r²SCAN+rVV10 by our DFT code.", "cubic_cell_side_angstrom": 15.143, "positions_angstrom": {"Ge": [[10.07, 11.1, 3.26], [12.24, 5.0, 4.56], [10.97, 12.33, 15.12], [7.55, 11.09, 6.25], [7.71, 13.88, 3.96], [4.45, 2.52, 7.27], [12.34, 0.96, 10.64], [6.15, 1.18, 2.85], [3.95, 13.76, 13.74], [11.63, 8.75, 1.22], [2.37, 10.51, 1.48], [14.44, 14.21, 6.19], [14.37, 12.86, 15.06], [1.0, 0.21, 13.26], [0.92, 13.16, 3.72], [13.69, 4.5, 10.56], [3.66, 3.19, 3.88], [3.87, 1.96, 12.65]], "Se": [[12.46, 13.39, 1.42], [6.99, 14.37, 1.73], [1.28, 15.04, 5.17], [3.75, 0.79, 14.75], [6.15, 12.2, 4.69], [2.19, 13.28, 12.29], [6.15, 13.89, 12.84], [7.45, 0.92, 4.85], [5.39, 3.7, 5.44], [13.98, 2.36, 9.58], [3.86, 0.85, 3.38], [5.78, 3.45, 9.03], [12.15, 10.0, 3.21], [5.14, 0.22, 7.19], [13.89, 12.58, 4.52], [1.76, 1.88, 11.62]], "Te": [[12.34, 0.54, 6.52], [0.99, 5.44, 10.34], [9.49, 0.82, 15.09], [10.24, 13.43, 4.36], [7.96, 5.75, 11.2], [14.94, 13.01, 8.46], [3.6, 14.4, 9.02], [12.18, 10.19, 14.16], [12.0, 7.25, 12.11], [11.79, 6.01, 9.44], [9.87, 13.92, 13.31], [5.97, 7.3, 4.35], [8.78, 11.3, 1.06], [3.24, 8.03, 1.39], [0.71, 6.8, 12.74], [10.04, 5.24, 1.21], [4.44, 12.03, 0.59], [9.05, 9.82, 12.5], [1.91, 2.76, 7.53], [1.28, 3.84, 4.77], [9.2, 12.76, 7.44], [9.21, 7.86, 0.86], [13.01, 2.33, 1.23], [10.65, 2.94, 13.59], [13.47, 14.82, 12.68], [6.3, 9.53, 7.9], [12.34, 12.13, 11.48], [8.28, 7.38, 7.78], [0.07, 10.26, 0.29], [10.54, 8.64, 6.75], [0.55, 2.55, 0.69], [5.48, 12.09, 9.37], [8.03, 12.74, 9.99], [2.38, 12.27, 7.6], [7.07, 4.4, 13.46], [5.94, 8.45, 1.6], [14.86, 7.2, 5.71], [14.07, 8.84, 9.37], [5.21, 6.03, 8.94], [9.65, 4.81, 3.91], [3.99, 4.3, 1.56], [11.97, 14.12, 8.91], [3.14, 8.23, 12.9], [11.71, 4.11, 7.1], [1.12, 14.1, 1.34], [14.98, 8.36, 3.07], [5.7, 10.12, 14.06], [6.91, 8.31, 11.67], [9.91, 1.98, 10.87], [13.11, 2.44, 3.99], [3.28, 6.95, 4.67], [6.73, 3.39, 1.67], [2.82, 9.56, 10.5], [13.21, 6.7, 1.6], [0.99, 4.95, 1.97], [4.35, 4.49, 13.01], [2.4, 11.01, 4.06], [8.75, 9.28, 4.68], [0.29, 10.61, 10.99], [8.97, 1.33, 8.16], [5.79, 0.75, 11.26], [11.03, 9.68, 10.46], [8.95, 3.91, 7.28], [14.5, 9.8, 6.78], [13.12, 4.71, 13.14], [2.99, 6.72, 7.47]]}}, "density": {"method": "The volume that VASP's r²SCAN+rVV10 gave after the learned potential's quench.", "known_error": "It was about 4% under the measured density in 32 chalcogenide glasses and films.", "g_per_cm3": 5.26}, "thermal_conductivity": {"method": "Calculated by the harmonic theory of Allen and Feldman, in r²SCAN+rVV10 without spin, by our plane-wave PAW DFT code. That relaxed the cell's atoms again at its volume, to 0.003 eV/Å, and found its force constants by perturbation theory, at 300 eV and Γ. They were interpolated to 4×4×4 wavevectors. The long-ranged forces of the Born charges are left out in this cell, where the filled and empty levels at that k-point, which may be a defect's, lie within 0.5 eV, and the levels there are smeared by 0.05 eV. A mode's diffusivity sums its couplings to the others by the heat flux, and we gave that sum's delta function a Gaussian's standard deviation of 0.28 meV, which is four spacings of the lower half of the modes. The modes have Bose–Einstein statistics, and the structure is frozen at every temperature. Anharmonicity, the long free paths of sound waves, any electrons' heat and a film's interfaces are left out.", "known_error": "It usually reads low, and it failed its check on changes. For about 35 chalcogenide glasses and films at room temperature, it gave a median of about 0.75 of the measured value, and 0.6 to 1.15 for eight in ten. Most bulk selenides read about 0.7, as did Ge₂Sb₂Te₅, the best-measured film, while one laboratory's films and two Te-rich glasses mostly read high. It followed the changes among bulk Ge–Ga–Se glasses, but among like tellurides it did worse than assuming none. Other temperatures are unchecked, and many such glasses soften or crystallise below 600 K.", "at_300_k_w_per_m_k": 0.116, "along_x_y_and_z_at_300_k_w_per_m_k": [0.114, 0.121, 0.113], "by_temperature_w_per_m_k": {"100 K": 0.11, "150 K": 0.114, "200 K": 0.115, "250 K": 0.116, "300 K": 0.116, "400 K": 0.116, "500 K": 0.116, "600 K": 0.116}}, "run_times": ["r²SCAN+rVV10 relaxation, perturbation theory and Allen–Feldman sums in our DFT code (100 atoms): 3,303 s on 16 vCPUs (AMD EPYC)."]}